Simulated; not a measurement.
{"material": "β-In₀.₂₅Ga₁.₇₅O₃/β-Al₀.₂₅In₀.₂₅Ga₁.₅O₃ on β-Ga₂O₃(001)", "family": "junctions of β-Ga₂O₃'s alloys", "design": {"substrate": "beta-Ga2O3", "face": "001", "first": "beta-In0.25Ga1.75O3", "second": "beta-Al0.25In0.25Ga1.5O3"}, "junction": "β-In₀.₂₅Ga₁.₇₅O₃/β-Al₀.₂₅In₀.₂₅Ga₁.₅O₃ on β-Ga₂O₃(001)", "structure": "β-gallia", "substrate": "β-Ga₂O₃", "face": "(001)", "method": {"program": "dft", "version": "0.2.0 for most permittivities and relaxations of superlattices", "settings": "PAW at 520 eV. Each layer is relaxed in r²SCAN as a strained bulk crystal. Its band edges are those of a dielectric-dependent hybrid, which is PBE0 with its share of exact exchange set once to the inverse of the layer's electronic permittivity in r²SCAN. r²SCAN adds the shifts from a finer k-mesh and from spin–orbit coupling. The potentials at the atoms of an r²SCAN superlattice line up the two layers, whose middles are held while the interfaces relax, and the barriers are the mean of its two interfaces'."}, "check_against_measurements": {"summary": "The barrier for electrons was compared with 10 measured junctions of β-(Al,Ga)₂O₃ on β-Ga₂O₃ (Bhuiyan et al., 2020, 2021 and 2023; Wakabayashi et al., 2018), each a valence offset from photoemission plus measured gaps, with up to 52% Al, which was rounded to eighths. Its mean error was 0.07 eV in a value and 0.12 eV in a change between two junctions, but nine of the ten come from one laboratory and are uncertain by 0.15 to 0.2 eV, and four are on (100), which isn't offered here since its calculated value depends by up to 0.2 eV on where the alloy's cell is cut. The barrier for holes, on which the type of alignment rests, failed its check, and the face's effect, alloys with In or more Al, other substrates and the gaps are unchecked.", "properties": {"barrier for electrons": {"bar": "met", "least_change_taken_as_resolved": "0.2 eV"}}, "failed": {"barrier for holes": "an error in a change of 0.133 eV, against a bar of 0.06 and 0.125 for predicting no change"}}, "warnings": "An alloy is one small ordered cell, the interfaces are undoped, and the atoms don't vibrate. Whether a layer could be grown, or would relax its strain, separate or take another structure, is untested.", "definitions": "The barrier for electrons is the second layer's conduction edge less the first's, and that for holes is the first's valence edge less the second's. Of the four methods, the last is the result, and the only one that the check against measurements speaks of. The substrate only sets the lattice in the plane. Strain is positive under tension, against a lattice that in an alloy is interpolated linearly between calculated ones.", "barriers_from_the_first_layer_into_the_second_eV": {"r²SCAN": {"electrons": 0.15, "holes": -0.039}, "HSE06": {"electrons": 0.137, "holes": -0.038}, "dielectric-dependent hybrid": {"electrons": 0.164, "holes": 0.009}, "that hybrid with spin–orbit coupling": {"electrons": 0.164, "holes": 0.01}}, "calculated_alignment": "between straddling and staggered, as one barrier is under 0.1 eV", "layers": [{"material": "β-In₀.₂₅Ga₁.₇₅O₃", "is_an_ordered_model_of_an_alloy": true, "strains_along_the_cell_vectors_in_the_plane_percent": [-1.46, -1.52], "principal_strains_in_the_plane_percent": [-1.52, -1.46], "strain_along_the_growth_percent": 1.17, "mean_bonds_A": {"In–O": 2.132, "Ga–O": 1.998, "Ga–O in tetrahedra": 1.841}, "electronic_permittivity_r2scan": 3.8, "share_of_exact_exchange": 0.263, "orbitals_of_the_edges_r2scan": {"valence": {"O 2p": 0.981, "Ga 4p": 0.006, "Ga 3d": 0.006}, "conduction": {"O 2s": 0.312, "O 2p": 0.015, "In 5s": 0.109, "Ga 4s": 0.548, "Ga 4p": 0.015}}, "gap_eV": {"r²SCAN": 2.886, "HSE06": 4.015, "dielectric-dependent hybrid": 4.862, "that hybrid with spin–orbit coupling": 4.863}, "structure_before_relaxing_A": {"symbols": ["O", "O", "O", "O", "O", "O", "O", "O", "O", "O", "O", "O", "In", "Ga", "Ga", "Ga", "Ga", "Ga", "Ga", "Ga"], "cell": [[12.254, 0.0, 0.0], [0.0, 3.039, 0.0], [-1.362959, 0.0, 5.754953]], "positions": [[1.871985, 0.0, 0.633045], [7.998985, 1.5195, 0.633045], [5.727704, 0.0, 1.479023], [11.854704, 1.5195, 1.479023], [9.538445, 0.0, 2.514914], [3.411445, 1.5195, 2.514914], [1.352596, 0.0, 3.240038], [7.479596, 1.5195, 3.240038], [5.163338, 0.0, 4.27593], [-0.963662, 1.5195, 4.27593], [9.019057, 0.0, 5.121908], [2.892057, 1.5195, 5.121908], [7.659671, 0.0, 1.807055], [1.532671, 1.5195, 1.807055], [3.23137, 0.0, 3.947898], [9.35837, 1.5195, 3.947898], [10.871733, 0.0, 1.179765], [4.744733, 1.5195, 1.179765], [0.019308, 0.0, 4.575187], [6.146308, 1.5195, 4.575187]]}, "structure_after_relaxing_A": {"symbols": ["O", "O", "O", "O", "O", "O", "O", "O", "O", "O", "O", "O", "In", "Ga", "Ga", "Ga", "Ga", "Ga", "Ga", "Ga"], "cell": [[12.254, 0.0, 0.0], [0.0, 3.039, 0.0], [-1.348804, 0.0, 5.770142]], "positions": [[1.914232, -0.0, 0.655582], [8.081377, 1.5195, 0.494551], [5.555045, -0.0, 1.369079], [11.887179, 1.5195, 1.488186], [9.664921, 0.0, 2.616802], [3.373183, 1.5195, 2.511165], [1.341312, -0.0, 3.234414], [7.525289, 1.5195, 3.375339], [5.130381, -0.0, 4.235739], [-0.883006, 1.5195, 4.35643], [9.134903, -0.0, 5.192233], [2.839735, 1.5195, 5.059643], [7.617232, -0.0, 1.838399], [1.504669, 1.5195, 1.83345], [3.221014, 0.0, 3.899001], [9.467728, 1.5195, 4.037418], [10.899657, -0.0, 1.215373], [4.568241, 1.5195, 1.082777], [0.099043, -0.0, 4.63752], [6.109826, 1.5195, 4.568321]]}}, {"material": "β-Al₀.₂₅In₀.₂₅Ga₁.₅O₃", "is_an_ordered_model_of_an_alloy": true, "strains_along_the_cell_vectors_in_the_plane_percent": [-1.02, -1.01], "principal_strains_in_the_plane_percent": [-1.02, -1.01], "strain_along_the_growth_percent": 0.82, "mean_bonds_A": {"In–O": 2.133, "Al–O": 1.945, "Ga–O": 2.001, "Ga–O in tetrahedra": 1.843}, "electronic_permittivity_r2scan": 3.7, "share_of_exact_exchange": 0.27, "orbitals_of_the_edges_r2scan": {"valence": {"O 2p": 0.981, "Ga 4p": 0.007, "Ga 3d": 0.005}, "conduction": {"O 2s": 0.305, "O 2p": 0.037, "In 5s": 0.124, "Al 3s": 0.037, "Ga 4s": 0.48, "Ga 4p": 0.015}}, "gap_eV": {"r²SCAN": 2.997, "HSE06": 4.113, "dielectric-dependent hybrid": 5.035, "that hybrid with spin–orbit coupling": 5.036}, "structure_before_relaxing_A": {"symbols": ["O", "O", "O", "O", "O", "O", "O", "O", "O", "O", "O", "O", "In", "Al", "Ga", "Ga", "Ga", "Ga", "Ga", "Ga"], "cell": [[12.254, 0.0, 0.0], [0.0, 3.039, 0.0], [-1.356653, 0.0, 5.714983]], "positions": [[1.872678, 0.0, 0.628648], [7.999678, 1.5195, 0.628648], [5.729324, 0.0, 1.468751], [11.856324, 1.5195, 1.468751], [9.541201, 0.0, 2.497448], [3.414201, 1.5195, 2.497448], [1.356146, 0.0, 3.217535], [7.483146, 1.5195, 3.217535], [5.168023, 0.0, 4.246232], [-0.958977, 1.5195, 4.246232], [9.024669, 0.0, 5.086335], [2.897669, 1.5195, 5.086335], [7.661651, 0.0, 1.794505], [1.534651, 1.5195, 1.794505], [3.235696, 0.0, 3.920478], [9.362696, 1.5195, 3.920478], [10.873026, 0.0, 1.171571], [4.746026, 1.5195, 1.171571], [0.024321, 0.0, 4.543411], [6.151321, 1.5195, 4.543411]]}, "structure_after_relaxing_A": {"symbols": ["O", "O", "O", "O", "O", "O", "O", "O", "O", "O", "O", "O", "In", "Al", "Ga", "Ga", "Ga", "Ga", "Ga", "Ga"], "cell": [[12.254, 0.0, 0.0], [0.0, 3.039, 0.0], [-1.344973, 0.0, 5.726846]], "positions": [[1.863826, -0.0, 0.700384], [8.060545, 1.5195, 0.471579], [5.551472, -0.0, 1.361045], [11.958972, 1.5195, 1.504156], [9.684866, 0.0, 2.599188], [3.313929, 1.5195, 2.453299], [1.331437, -0.0, 3.173533], [7.534432, 1.5195, 3.350351], [5.105568, -0.0, 4.176462], [-0.862609, 1.5195, 4.330888], [9.162024, 0.0, 5.180078], [2.814063, 1.5195, 5.012792], [7.634461, -0.0, 1.816306], [1.510571, 1.5195, 1.824376], [3.195751, -0.0, 3.849309], [9.488, 1.5195, 4.024526], [10.966371, 0.0, 1.237881], [4.564347, 1.5195, 1.074418], [0.121343, 0.0, 4.620053], [6.090899, 1.5195, 4.50784]]}}], "superlattice": {"thicknesses_A": {"β-Al₀.₂₅In₀.₂₅Ga₁.₅O₃": 14.3, "β-In₀.₂₅Ga₁.₇₅O₃": 14.4}, "atoms_held": [1, 4, 7, 10, 13, 16, 19, 21, 23, 25, 26, 28, 31, 34, 37, 39, 41, 44, 46, 48, 51, 53, 54, 56, 58, 60, 63, 66, 69, 72, 75, 78, 80, 82, 85, 88, 91, 93, 95, 98], "structure_before_relaxing_A": {"symbols": ["O", "O", "O", "O", "O", "O", "O", "O", "O", "O", "O", "O", "O", "O", "O", "O", "O", "O", "O", "O", "O", "O", "O", "O", "O", "O", "O", "O", "O", "O", "In", "In", "In", "Al", "Al", "Al", "Ga", "Ga", "Ga", "Ga", "Ga", "Ga", "Ga", "Ga", "Ga", "Ga", "Ga", "Ga", "Ga", "Ga", "O", "O", "O", "O", "O", "O", "O", "O", "O", "O", "O", "O", "O", "O", "O", "O", "O", "O", "O", "O", "O", "O", "O", "O", "O", "O", "O", "O", "O", "O", "In", "In", "Ga", "Ga", "Ga", "Ga", "Ga", "Ga", "Ga", "Ga", "Ga", "Ga", "Ga", "Ga", "Ga", "Ga", "Ga", "Ga", "Ga", "Ga"], "cell": [[12.254, 0.0, 0.0], [0.0, 3.039, 0.0], [5.519558, 0.0, 28.74247]], "positions": [[1.863826, 0.0, 0.700384], [12.772853, 0.0, 6.42723], [11.42788, 0.0, 12.154076], [8.060545, 1.5195, 0.471579], [6.715572, 1.5195, 6.198425], [5.370599, 1.5195, 11.925271], [5.551472, 0.0, 1.361045], [4.206499, 0.0, 7.087891], [2.861526, 0.0, 12.814737], [11.958972, 1.5195, 1.504156], [10.613999, 1.5195, 7.231002], [9.269026, 1.5195, 12.957848], [9.684866, 0.0, 2.599188], [8.339893, 0.0, 8.326034], [6.99492, 0.0, 14.05288], [3.313929, 1.5195, 2.453299], [1.968956, 1.5195, 8.180145], [12.877983, 1.5195, 13.906991], [1.331437, 0.0, 3.173533], [12.240464, 0.0, 8.900379], [7.534432, 1.5195, 3.350351], [6.189459, 1.5195, 9.077197], [5.105568, 0.0, 4.176462], [3.760595, 0.0, 9.903308], [11.391391, 1.5195, 4.330888], [10.046418, 1.5195, 10.057734], [9.162024, 0.0, 5.180078], [7.817051, 0.0, 10.906924], [2.814063, 1.5195, 5.012792], [13.72309, 1.5195, 10.739638], [7.634461, 0.0, 1.816306], [6.289488, 0.0, 7.543152], [4.944515, 0.0, 13.269998], [1.510571, 1.5195, 1.824376], [12.419598, 1.5195, 7.551222], [11.074625, 1.5195, 13.278068], [3.195751, 0.0, 3.849309], [1.850778, 0.0, 9.576155], [9.488, 1.5195, 4.024526], [8.143027, 1.5195, 9.751372], [10.966371, 0.0, 1.237881], [9.621398, 0.0, 6.964727], [8.276425, 0.0, 12.691573], [4.564347, 1.5195, 1.074418], [3.219374, 1.5195, 6.801264], [14.128401, 1.5195, 12.52811], [12.375343, 0.0, 4.620053], [11.03037, 0.0, 10.346899], [6.090899, 1.5195, 4.50784], [4.745926, 1.5195, 10.234686], [10.131397, 0.0, 17.857768], [8.782593, 0.0, 23.62791], [4.044542, 1.5195, 17.696737], [14.949738, 1.5195, 23.466879], [13.77221, 0.0, 18.571265], [12.423406, 0.0, 24.341407], [7.850344, 1.5195, 18.690372], [6.50154, 1.5195, 24.460514], [5.628086, 0.0, 19.818988], [16.533282, 0.0, 25.58913], [11.590348, 1.5195, 19.713351], [10.241544, 1.5195, 25.483493], [10.907281, 0.0, 14.666458], [9.558477, 0.0, 20.4366], [8.209673, 0.0, 26.206742], [4.837258, 1.5195, 14.807383], [15.742454, 1.5195, 20.577525], [14.39365, 1.5195, 26.347667], [14.69635, 0.0, 15.667783], [13.347546, 0.0, 21.437925], [11.998742, 0.0, 27.208067], [8.682963, 1.5195, 15.788474], [7.334159, 1.5195, 21.558616], [5.985355, 1.5195, 27.328758], [6.446872, 0.0, 16.624277], [5.098068, 0.0, 22.394419], [16.003264, 0.0, 28.164561], [12.405704, 1.5195, 16.491687], [11.0569, 1.5195, 22.261829], [9.708096, 1.5195, 28.031971], [15.834397, 0.0, 19.040585], [14.485593, 0.0, 24.810727], [9.721834, 1.5195, 19.035636], [8.37303, 1.5195, 24.805778], [12.786983, 0.0, 15.331045], [11.438179, 0.0, 21.101187], [10.089375, 0.0, 26.871329], [6.779697, 1.5195, 15.469462], [5.430893, 1.5195, 21.239604], [16.336089, 1.5195, 27.009746], [6.862822, 0.0, 18.417559], [5.514018, 0.0, 24.187701], [12.785406, 1.5195, 18.284963], [11.436602, 1.5195, 24.055105], [9.665012, 0.0, 16.069564], [8.316208, 0.0, 21.839706], [6.967404, 0.0, 27.609848], [3.421795, 1.5195, 16.000365], [14.326991, 1.5195, 21.770507], [12.978187, 1.5195, 27.540649]]}, "structure_after_relaxing_A": {"symbols": ["O", "O", "O", "O", "O", "O", "O", "O", "O", "O", "O", "O", "O", "O", "O", "O", "O", "O", "O", "O", "O", "O", "O", "O", "O", "O", "O", "O", "O", "O", "In", "In", "In", "Al", "Al", "Al", "Ga", "Ga", "Ga", "Ga", "Ga", "Ga", "Ga", "Ga", "Ga", "Ga", "Ga", "Ga", "Ga", "Ga", "O", "O", "O", "O", "O", "O", "O", "O", "O", "O", "O", "O", "O", "O", "O", "O", "O", "O", "O", "O", "O", "O", "O", "O", "O", "O", "O", "O", "O", "O", "In", "In", "Ga", "Ga", "Ga", "Ga", "Ga", "Ga", "Ga", "Ga", "Ga", "Ga", "Ga", "Ga", "Ga", "Ga", "Ga", "Ga", "Ga", "Ga"], "cell": [[12.254, 0.0, 0.0], [0.0, 3.039, 0.0], [5.519558, 0.0, 28.74247]], "positions": [[1.855968, 0.0, 0.69811], [12.772853, 0.0, 6.42723], [11.42974, 0.0, 12.158661], [8.077386, 1.5195, 0.47333], [6.715572, 1.5195, 6.198425], [5.363155, 1.5195, 11.93055], [5.556427, 0.0, 1.365749], [4.206499, 0.0, 7.087891], [2.855796, 0.0, 12.821397], [11.952301, 1.5195, 1.492495], [10.613999, 1.5195, 7.231002], [9.271175, 1.5195, 12.967084], [9.687216, 0.0, 2.597125], [8.339893, 0.0, 8.326034], [6.992393, 0.0, 14.053133], [3.312084, 1.5195, 2.449692], [1.968956, 1.5195, 8.180145], [12.881323, 1.5195, 13.920184], [1.328664, 0.0, 3.171419], [12.240464, 0.0, 8.900379], [7.535379, 1.5195, 3.350249], [6.189459, 1.5195, 9.077197], [5.10493, 0.0, 4.177092], [3.760595, 0.0, 9.903308], [11.391718, 1.5195, 4.331156], [10.046418, 1.5195, 10.057734], [9.162024, 0.0, 5.180078], [7.818915, 0.0, 10.909271], [2.814063, 1.5195, 5.012792], [13.722672, 1.5195, 10.742199], [7.637267, 0.0, 1.814936], [6.289488, 0.0, 7.543152], [4.934851, 0.0, 13.276349], [1.504638, 1.5195, 1.821992], [12.419598, 1.5195, 7.551222], [11.07995, 1.5195, 13.284799], [3.194897, 0.0, 3.846272], [1.850778, 0.0, 9.576155], [9.488782, 1.5195, 4.02271], [8.143027, 1.5195, 9.751372], [10.958309, 0.0, 1.223454], [9.621398, 0.0, 6.964727], [8.276761, 0.0, 12.693875], [4.569358, 1.5195, 1.075057], [3.219374, 1.5195, 6.801264], [14.124431, 1.5195, 12.532476], [12.375343, 0.0, 4.620053], [11.031372, 0.0, 10.34835], [6.090899, 1.5195, 4.50784], [4.745845, 1.5195, 10.236236], [10.136554, 0.0, 17.856038], [8.782593, 0.0, 23.62791], [4.032726, 1.5195, 17.691951], [14.949738, 1.5195, 23.466879], [13.77221, 0.0, 18.571265], [12.424871, 0.0, 24.341522], [7.850344, 1.5195, 18.690372], [6.501811, 1.5195, 24.453346], [5.628086, 0.0, 19.818988], [16.535877, 0.0, 25.590874], [11.590348, 1.5195, 19.713351], [10.238689, 1.5195, 25.481005], [10.901466, 0.0, 14.635657], [9.558477, 0.0, 20.4366], [8.206218, 0.0, 26.211966], [4.839424, 1.5195, 14.812245], [15.742454, 1.5195, 20.577525], [14.398211, 1.5195, 26.348587], [14.682883, 0.0, 15.654793], [13.347546, 0.0, 21.437925], [11.989725, 0.0, 27.197825], [8.69041, 1.5195, 15.796898], [7.334159, 1.5195, 21.558616], [5.998335, 1.5195, 27.325264], [6.448468, 0.0, 16.626939], [5.098068, 0.0, 22.394419], [16.028401, 0.0, 28.1768], [12.398879, 1.5195, 16.486664], [11.0569, 1.5195, 22.261829], [9.696261, 1.5195, 28.029036], [15.834397, 0.0, 19.040585], [14.489858, 0.0, 24.812695], [9.721834, 1.5195, 19.035636], [8.36884, 1.5195, 24.808765], [12.769771, 0.0, 15.322864], [11.438179, 0.0, 21.101187], [10.082439, 0.0, 26.865407], [6.787892, 1.5195, 15.476685], [5.430893, 1.5195, 21.239604], [16.348107, 1.5195, 27.017186], [6.864574, 0.0, 18.420033], [5.514018, 0.0, 24.187701], [12.783605, 1.5195, 18.283378], [11.436602, 1.5195, 24.055105], [9.679237, 0.0, 16.062888], [8.316208, 0.0, 21.839706], [6.974458, 0.0, 27.635998], [3.412674, 1.5195, 15.995103], [14.326991, 1.5195, 21.770507], [12.970296, 1.5195, 27.524429]]}}, "run_times": ["r²SCAN relaxation of a strained layer in the DFT code (20 atoms): 48 s on 16 vCPUs (AMD EPYC).", "r²SCAN bands and permittivity of a strained layer in the DFT code (20 atoms): 403 s on 16 vCPUs (AMD EPYC).", "r²SCAN, HSE06, dielectric-dependent hybrid and spin–orbit levels of a strained layer in the DFT code (20 atoms): 144 s on 16 vCPUs (Intel Xeon).", "r²SCAN relaxation of a strained layer in the DFT code (20 atoms): 63 s on 16 vCPUs (Intel Xeon).", "r²SCAN bands and permittivity of a strained layer in the DFT code (20 atoms): 110 s on 16 vCPUs (AMD EPYC).", "r²SCAN, HSE06, dielectric-dependent hybrid and spin–orbit levels of a strained layer in the DFT code (20 atoms): 191 s on 16 vCPUs (AMD EPYC).", "r²SCAN relaxation of the superlattice (100 atoms): 78 s on 16 vCPUs (AMD EPYC)."]}